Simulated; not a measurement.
{"material": "amorphous Ti₀.₇Y₀.₃O₁.₈₅ on AlGaAs₂", "family": "amorphous insulators on silicon, germanium and other cubic channels", "design": {"channel": "AlGaAs2", "host": "Ti", "guest": "Y", "share": 0.3, "nitrogen": 0}, "what": "one cell of amorphous Ti₀.₇Y₀.₃O₁.₈₅", "formula": "Ti24Y10O63", "method": "Quenched from the melt with the learned potential PET-MAD, which also gave the vibrations, and relaxed with its cell in r²SCAN (our DFT code). The gap with vibrations is from one snapshot, so its difference from the gap at rest is noisy. A gap is at Γ. It passes over one filled level for every 20 anions, and up to as many empty ones that are spread over fewer than ten atoms. Our DFT code is version 0.2.0, and VASP is version 6.6.1, in our patched build r10. PET-MAD gives forces in two ways, as the gradient of its energy and by a quicker direct prediction, which needn't agree with it. This cell was quenched with the gradient, and the glasses in the method's own check against measurements with the direct forces. The optical permittivity is from r²SCAN in VASP.", "check_against_measurements": {"summary": "This method failed its check, against internal photoemission from one group on 12 channels and photoemission from seven groups on silicon. Between channels, a change in the insulator's conduction edge over the channel's valence edge was 0.68 eV off (root mean square), where 0.5 was allowed and predicting no change gives 0.70. A change of insulator was 0.69 eV off for electrons, against 0.64, and 0.87 for holes, against 0.92. Without silica, both were about twice as far off as predicting no change. Against internal photoemission, the conduction edges of insulators other than silica lay 0.5 eV too low on silicon, on average, and 0.5 eV too high on germanium. Barriers for holes were 0.7 eV too high on average, and Al₂O₃'s and HfO₂'s on silicon 0.9 to 2.3 eV too high. Nine of the alloy channels weren't compared, SiGe among them. The channel's gap, which the barrier for electrons subtracts, is unchecked, as are the density, the permittivity and the bonds.", "properties": {}}, "caveats": ["By our own rule, a cell is partly crystallised if its cations' strongest Bragg peak is over half a perfect crystal's. Glassy ones have 0.15 to 0.4 of it, and some lie between.", "The hybrid's gaps of these glasses can miss those of real films by about 2 eV either way. Silica's is 9.9 eV against a measured 8.9 (Afanas'ev and Stesmans, 2000)."], "quench_ps": 14.1, "partly_crystallised": false, "density_g_cm3": 3.986, "optical_permittivity_zz": 4.464, "gap_ev": {"r2scan": 3.487, "hse06": 4.687, "dielectric_dependent_pbe0": 5.207, "dielectric_dependent_pbe0_with_vibrations": 4.969}, "cations": {"Ti": {"anions_around": 5.167, "median_bond_angstrom": 1.907}, "Y": {"anions_around": 7.1, "median_bond_angstrom": 2.327}}, "largest_force_left_ev_angstrom": 0.029, "structure_from_learned_potential": {"lattice_angstrom": [[10.85, 0.0, 0.0], [0.0, 10.85, 0.0], [0.0, 0.0, 10.85]], "sites_fractional": [["O", 0.2498, 0.4242, 0.8906], ["O", 0.2496, 0.612, 0.7556], ["O", 0.0402, 0.1462, 0.6588], ["O", 0.4528, 0.4845, 0.3592], ["Ti", 0.3166, 0.2698, 0.9189], ["O", 0.1304, 0.5305, 0.1583], ["O", 0.2273, 0.9244, 0.6454], ["Ti", 0.048, 0.5568, 0.5414], ["Ti", 0.1162, 0.5073, 0.8237], ["O", 0.8079, 0.9232, 0.9857], ["O", 0.4895, 0.2098, 0.4711], ["Ti", 0.6191, 0.7757, 0.6392], ["O", 0.9771, 0.4183, 0.9126], ["O", 0.9832, 0.4571, 0.4294], ["O", 0.2247, 0.7776, 0.0216], ["Ti", 0.6626, 0.598, 0.9168], ["O", 0.6713, 0.4477, 0.84], ["O", 0.4619, 0.8963, 0.1249], ["Ti", 0.1377, 0.0786, 0.0348], ["Y", 0.7675, 0.4837, 0.6656], ["O", 0.2214, 0.1329, 0.4807], ["O", 0.8069, 0.6687, 0.8974], ["Y", 0.9701, 0.8868, 0.2807], ["O", 0.6386, 0.3048, 0.3233], ["Y", 0.9114, 0.5773, 0.059], ["Ti", 0.1734, 0.0696, 0.7194], ["Y", 0.6521, 0.2403, 0.8242], ["O", 0.8129, 0.0553, 0.7704], ["Ti", 0.9341, 0.8002, 0.5706], ["O", 0.3856, 0.8644, 0.8737], ["O", 0.058, 0.4464, 0.6683], ["O", 0.596, 0.631, 0.7247], ["O", 0.61, 0.6835, 0.2552], ["Ti", 0.2007, 0.8461, 0.4832], ["Ti", 0.943, 0.283, 0.0048], ["Y", 0.506, 0.5254, 0.1636], ["Y", 0.8348, 0.3713, 0.3266], ["O", 0.5613, 0.0636, 0.9377], ["Ti", 0.3907, 0.7685, 0.0296], ["O", 0.8951, 0.6289, 0.5922], ["O", 0.9748, 0.8531, 0.7404], ["Y", 0.1029, 0.2923, 0.4984], ["Ti", 0.2532, 0.099, 0.3249], ["Ti", 0.7923, 0.0623, 0.0729], ["Ti", 0.5598, 0.1507, 0.3117], ["O", 0.1051, 0.7199, 0.5705], ["O", 0.1757, 0.2702, 0.2941], ["O", 0.6884, 0.5295, 0.0658], ["O", 0.1469, 0.7652, 0.3226], ["O", 0.8481, 0.0345, 0.2208], ["O", 0.2043, 0.4857, 0.474], ["O", 0.481, 0.63, 0.9667], ["O", 0.8321, 0.2931, 0.7144], ["O", 0.5661, 0.0002, 0.3899], ["O", 0.4665, 0.3223, 0.8847], ["Ti", 0.5585, 0.073, 0.5605], ["Ti", 0.3518, 0.5543, 0.4733], ["O", 0.9102, 0.2319, 0.471], ["O", 0.1401, 0.2569, 0.0284], ["Y", 0.422, 0.5115, 0.7892], ["O", 0.7165, 0.0999, 0.5583], ["O", 0.056, 0.6397, 0.8953], ["O", 0.4332, 0.4682, 0.5909], ["O", 0.3231, 0.1159, 0.0134], ["O", 0.3039, 0.9396, 0.3758], ["O", 0.9368, 0.3592, 0.1489], ["O", 0.3421, 0.7244, 0.4765], ["O", 0.623, 0.1049, 0.1563], ["O", 0.1448, 0.0253, 0.1966], ["O", 0.0355, 0.9174, 0.4767], ["O", 0.8493, 0.7789, 0.4041], ["O", 0.7042, 0.4948, 0.4595], ["O", 0.6377, 0.8558, 0.8204], ["O", 0.9719, 0.1045, 0.0236], ["O", 0.5178, 0.1147, 0.7204], ["O", 0.7808, 0.2256, 0.9905], ["Ti", 0.7344, 0.6504, 0.3647], ["Ti", 0.5591, 0.3783, 0.4814], ["O", 0.1443, 0.0009, 0.876], ["O", 0.6242, 0.3401, 0.6238], ["O", 0.7761, 0.8392, 0.6377], ["Ti", 0.8669, 0.1641, 0.6235], ["O", 0.5077, 0.9085, 0.6273], ["Ti", 0.1913, 0.3696, 0.1595], ["Ti", 0.4727, 0.0569, 0.0795], ["Y", 0.1671, 0.7923, 0.8116], ["Ti", 0.1633, 0.6969, 0.1717], ["O", 0.6073, 0.7298, 0.4819], ["O", 0.2696, 0.1952, 0.7734], ["O", 0.0052, 0.7466, 0.134], ["O", 0.4052, 0.136, 0.2408], ["Ti", 0.8205, 0.8992, 0.8135], ["O", 0.3476, 0.3809, 0.1205], ["O", 0.8327, 0.5679, 0.2593], ["Y", 0.4759, 0.8168, 0.3411], ["Ti", 0.5083, 0.9569, 0.8051], ["O", 0.3614, 0.6823, 0.1828]]}, "structure_after_r2scan": {"lattice_angstrom": [[10.823, -0.023, 0.298], [-0.023, 10.899, 0.117], [0.298, 0.117, 10.766]], "sites_fractional": [["O", 0.2576, 0.421, 0.8938], ["O", 0.2656, 0.6181, 0.7652], ["O", 0.0357, 0.1458, 0.6641], ["O", 0.4513, 0.4869, 0.3591], ["Ti", 0.3146, 0.2607, 0.9035], ["O", 0.1258, 0.5262, 0.1563], ["O", 0.227, 0.922, 0.64], ["Ti", 0.0444, 0.5542, 0.5525], ["Ti", 0.1322, 0.5121, 0.8272], ["O", 0.8044, 0.9228, 0.9878], ["O", 0.48, 0.2147, 0.4761], ["Ti", 0.6236, 0.78, 0.6345], ["O", 0.9856, 0.4195, 0.917], ["O", 0.9455, 0.4476, 0.4778], ["O", 0.2264, 0.7751, 0.0254], ["Ti", 0.6695, 0.6048, 0.9097], ["O", 0.678, 0.4524, 0.8378], ["O", 0.4621, 0.8977, 0.1234], ["Ti", 0.1395, 0.0769, 0.0346], ["Y", 0.7647, 0.48, 0.6485], ["O", 0.22, 0.1322, 0.4868], ["O", 0.8113, 0.6846, 0.8934], ["Y", 0.9716, 0.8853, 0.2841], ["O", 0.6374, 0.3074, 0.3269], ["Y", 0.9113, 0.5804, 0.053], ["Ti", 0.1733, 0.0703, 0.7091], ["Y", 0.6565, 0.2396, 0.8259], ["O", 0.8026, 0.0516, 0.7673], ["Ti", 0.9388, 0.7977, 0.5791], ["O", 0.3846, 0.8664, 0.8741], ["O", 0.088, 0.4475, 0.6734], ["O", 0.6012, 0.6297, 0.7137], ["O", 0.6165, 0.687, 0.2496], ["Ti", 0.2017, 0.8437, 0.4808], ["Ti", 0.9464, 0.2821, 0.0082], ["Y", 0.5099, 0.5288, 0.1615], ["Y", 0.834, 0.367, 0.3348], ["O", 0.5707, 0.061, 0.9389], ["Ti", 0.3938, 0.7671, 0.0316], ["O", 0.9003, 0.6309, 0.6231], ["O", 0.975, 0.8547, 0.7429], ["Y", 0.1014, 0.2929, 0.5022], ["Ti", 0.2466, 0.1003, 0.3265], ["Ti", 0.7927, 0.0605, 0.0753], ["Ti", 0.553, 0.1578, 0.3113], ["O", 0.1088, 0.7153, 0.5738], ["O", 0.1711, 0.2686, 0.296], ["O", 0.6951, 0.5349, 0.0594], ["O", 0.1473, 0.7633, 0.3227], ["O", 0.8376, 0.0204, 0.2232], ["O", 0.1854, 0.4941, 0.4456], ["O", 0.487, 0.6323, 0.9647], ["O", 0.8249, 0.2902, 0.6936], ["O", 0.5579, 0.008, 0.3905], ["O", 0.4686, 0.3163, 0.8821], ["Ti", 0.5525, 0.0786, 0.5629], ["Ti", 0.3378, 0.5555, 0.4652], ["O", 0.9226, 0.2129, 0.4606], ["O", 0.1478, 0.2531, 0.0279], ["Y", 0.4369, 0.5051, 0.7848], ["O", 0.7107, 0.108, 0.5503], ["O", 0.0609, 0.6419, 0.8981], ["O", 0.4041, 0.465, 0.5876], ["O", 0.3268, 0.1119, 0.0064], ["O", 0.3031, 0.9415, 0.3708], ["O", 0.9359, 0.3479, 0.1557], ["O", 0.3445, 0.7242, 0.4704], ["O", 0.6209, 0.1111, 0.1549], ["O", 0.1418, 0.0249, 0.1986], ["O", 0.0367, 0.9153, 0.478], ["O", 0.8607, 0.7605, 0.4095], ["O", 0.6906, 0.5002, 0.4562], ["O", 0.6359, 0.8459, 0.8251], ["O", 0.9737, 0.1034, 0.0278], ["O", 0.5169, 0.1153, 0.726], ["O", 0.7861, 0.2257, 0.9874], ["Ti", 0.7352, 0.649, 0.3595], ["Ti", 0.5435, 0.3809, 0.4849], ["O", 0.1481, 0.0028, 0.8723], ["O", 0.6007, 0.3523, 0.6331], ["O", 0.7794, 0.8465, 0.6344], ["Ti", 0.8639, 0.1536, 0.6169], ["O", 0.5119, 0.9116, 0.6329], ["Ti", 0.1941, 0.3695, 0.157], ["Ti", 0.4733, 0.0594, 0.08], ["Y", 0.1734, 0.7957, 0.8158], ["Ti", 0.1589, 0.692, 0.1737], ["O", 0.6122, 0.7446, 0.4755], ["O", 0.268, 0.1991, 0.7571], ["O", 0.004, 0.745, 0.1381], ["O", 0.4001, 0.1427, 0.24], ["Ti", 0.8166, 0.8936, 0.8175], ["O", 0.3517, 0.3902, 0.1305], ["O", 0.8362, 0.5594, 0.2576], ["Y", 0.4812, 0.8214, 0.3353], ["Ti", 0.5133, 0.9558, 0.8094], ["O", 0.3641, 0.6813, 0.1843]]}, "run_times": ["r²SCAN and HSE06 on the channel's crystal in our DFT code (8 atoms): 41 s on 16 vCPUs (AMD EPYC).", "melt and quench of the insulator on the channel with PET-MAD, 10 runs (231 atoms): 624 to 1,528 s each on 16 vCPUs (AMD EPYC, Intel Xeon).", "r²SCAN relaxation of the stack in our DFT code, 10 runs (231 atoms): 316 to 683 s each on 16 vCPUs (Intel Xeon).", "melt, quench and vibrations of the glass with PET-MAD, on its energy's gradient, 6 runs (97 atoms): 3,360 to 3,659 s each on 4 vCPUs (AMD EPYC).", "r²SCAN relaxation of the glass in our DFT code, 6 runs (97 atoms): 145 to 357 s each on 16 vCPUs (AMD EPYC).", "levels of the glass in our DFT code, once with HSE06 and twice with dielectric-dependent PBE0, 6 runs (97 atoms): 196 to 452 s each on 16 vCPUs (AMD EPYC, Intel Xeon)."]}